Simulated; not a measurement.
{"formula": "Li3PO4", "space_group": "Pnma", "property": "band gap under pressure", "method": {"name": "r²SCAN, from cells of slightly less and more volume with the shape and atoms relaxed, at 0 K", "program": "dft", "known_error": "In our tests of r²SCAN on nine mostly stiff crystals without moments, the gap's dE/d ln V was on average 1.0 eV from the measured one and its dE/dP 7 meV per GPa, though a soft crystal's error per GPa can be many times that."}, "notes": ["The remaining notes are on the crystal's structure and ground state.", "The gap in r²SCAN is typically 20 to 30% too narrow, by our tests."], "values": {"gap_slope_with_pressure_meV_per_GPa": 82.2, "gap_slope_with_log_volume_eV": -6.27, "least_direct_gap_slope_with_log_volume_eV": -6.35, "hydrostatic_bulk_modulus_GPa": 76.3}, "structure": {"cell": {"a": 10.444, "b": 6.092, "c": 4.906}, "sites": [["Li", "4c", 0.076, 0.25, 0.2024], ["Li", "8d", 0.1639, 0.5018, 0.8033], ["P", "4c", 0.4118, 0.25, 0.8089], ["O", "4c", 0.051, 0.25, 0.7951], ["O", "4c", 0.4109, 0.25, 0.1241], ["O", "8d", 0.1586, 0.5428, 0.2053]], "relaxed_in": "r²SCAN", "starting_structure": "a measured one from the Crystallography Open Database"}, "ground_state": {"method": "r²SCAN", "program": "dft", "energy_above_hull_meV_per_atom": 0, "band_gap_eV": 6.7, "magnetic_order": "none"}, "notes_on_the_results": {"notes": ["With 2% less and more volume (steps of 0.02 in ln V), and the shape and atoms relaxed, the pressure changes by +1.59 and −1.46 GPa, which is a bulk modulus of 76.3 GPa. Each 1% of volume changes a by 0.32%, b by 0.27% and c by 0.41%.", "The r²SCAN gap changes by +125 meV when squeezed and by −126 meV when stretched, so dE/d ln V is −6.27 eV and dE/dP is 82.2 meV per GPa.", "The least direct gap changes by +128 meV when squeezed and by −126 meV when stretched, so its dE/d ln V is −6.35 eV and its dE/dP is 83.3 meV per GPa."]}, "run_times": {"this_property": ["r²SCAN relaxation in a fixed cell, 8 runs (32 atoms, 120 k-points): from 7 s (1 step) to 20 s (5 steps) on 16 vCPUs (AMD EPYC), summing to 1.9 min.", "r²SCAN single point with band energies, 3 runs (32 atoms, 36 k-points, bands at 50 k-points): 9 to 10 s each on 16 vCPUs (AMD EPYC), summing to 29 s.", "Together these used 38 vCPU-minutes."]}}